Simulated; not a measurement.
{"formula": "NiRuPt14", "space_group": "Amm2", "property": "magnetic ground state among collinear orders", "method": {"name": "r²SCAN", "program": "dft", "known_error": "On metals of V to Ni other than oxides and halides in our tests, it told rightly whether a magnet has a net moment or is an antiferromagnet in 82 of 96, made strong magnets' net moments 14% too large on average, and gave moments to 13 of 22 that have no magnetic order. Its competing phases and elements may have used any of our builds. Put on one zero, their energies agreed within 0.13 meV per atom in nine of ten, but about one magnetic run in fifty ended in another state."}, "notes": ["The moments are spins alone, and a site's is that within a sphere whose radius is about 0.4 of its atom's shortest bond.", "A label such as Pt3 counts that element's sites, in the structure's order.", "The values with spin–orbit coupling rest on a further run, with no atom moved and the spins started along c. All the others leave it out.", "Plain r²SCAN's moments in the antiferromagnetic metals that we tested were about right where the measured ones are large, but 1 to 2 μB too high where those are about 2 μB or less. Plain r²SCAN also gives moments, small or large, to many metals that have no magnetic order.", "The magnetic orders were compared without spin–orbit coupling, which is strong on Ru, and can change which is lowest."], "caution": "Some of these results are doubtful; see the notes after them.", "values": {"magnetic_order": "antiferromagnetic", "kind_of_order_is_decided_in_this_method": true, "net_moment_μB_per_formula_unit": 0.0, "site_moments_μB": {"Ni": [1.18, -1.18], "Ru": [1.79, -1.79], "Pt3": [0.04, -0.04], "Pt7": [0.16, -0.16]}, "with_spin_orbit": {"sizes_of_spin_moments_μB": {"Ni": 1.12, "Ru": 1.65, "Pt": {"from": 0.0, "to": 0.13}}}, "without_it_on_the_same_k_points": {"sizes_of_spin_moments_μB": {"Ni": 1.17, "Ru": 1.79, "Pt": {"from": 0.0, "to": 0.16}}}, "list_of_orders": [{"order": "the ground state's order (spins opposed in none of the Ni–Ru pairs at 2.76 Å, all at 4.66 Å and all of the Ni–Ni pairs at 9.17 Å)", "energy_meV_per_magnetic_atom": -14.2}, {"order": "spins opposed in none of the Ni–Ru pairs at 2.76 Å, all at 4.66 Å and none of the Ni–Ni pairs at 9.17 Å", "energy_meV_per_magnetic_atom": -7.9}, {"order": "parallel spins", "energy_meV_per_magnetic_atom": 0}, {"order": "spins opposed in all of the Ni–Ru pairs at 2.76 Å, none at 4.66 Å and all of the Ni–Ni pairs at 9.17 Å", "energy_meV_per_magnetic_atom": 57}]}, "structure": {"cell": {"a": 9.172, "b": 5.507, "c": 9.546}, "sites": [["Ni", "2a", 0, 0, 0], ["Ru", "2a", 0, 0, 0.4873], ["Pt", "2b", 0.5, 0, 0.1437], ["Pt", "2b", 0.5, 0, 0.6431], ["Pt", "4c", 0.2465, 0, 0.3185], ["Pt", "4c", 0.2467, 0, 0.8182], ["Pt", "4d", 0, 0.2516, 0.2427], ["Pt", "4e", 0.5, 0.2496, 0.8938], ["Pt", "8f", 0.2398, 0.249, 0.0659]], "relaxed_in": "r²SCAN", "starting_structure": "a calculated one from the Alexandria database"}, "ground_state": {"method": "r²SCAN", "program": "dft", "energy_above_hull_meV_per_atom": 48}, "notes_on_the_results": {"notes": ["By their coarse meshes of k-points, the list's energies can be several meV off.", "Spins are parallel out to 2.76 Å, and opposed in all of the Ni–Ru pairs at 4.65 Å and in all at 4.89 Å. The spins form alternating (102) layers, 4.2 Å apart.", "This is the lowest state found from 14 collinear starts. The list's distances and energies, per Ni or Ru atom, are from rougher runs with fewer k-points, on the structure relaxed from parallel spins. With the two compared states relaxed and with the full k-points, this state lies 9.6 meV per Ni or Ru atom below parallel spins. The list leaves out further states, from +18.2 up."]}}